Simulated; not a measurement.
{"material": "amorphous Ge₃₉Sb₂₃S₃₈", "family": "selector and phase-change alloys", "design": {"base": "Ge", "second": "Sb", "second_percent": 23, "third": "S", "third_percent": 38, "fourth": null, "fourth_percent": 0}, "nominal_atomic_percent": {"Ge": 39.0, "S": 38.0, "Sb": 23.0}, "method": "One cell of this glass, which learned potentials quenched from the melt and DFT then relaxed. One cell's values scatter about the glass's. The melts were cooled under a load, which was chosen to bring six trial glasses near their measured densities. So fast a quench leaves more disorder than a real glass has, and the composition may really crystallise or unmix. VASP then calculated the cells in r²SCAN+rVV10 at one k-point, without spin. A cell counts as relaxed if no force is over 0.15 eV/Å. A learned potential proposes how the ions follow a strain or a field, and directions in which it slides are pinned. That can leave one cell's modulus a fifth too high. The moduli are Voigt's averages, an upper bound. Neighbours are counted within 0.4 Å of the sum of their covalent radii but not across four-membered rings, and their means are over the atoms. The mean bond length averages each kind of bond's median. The formation energy is from the elements' crystals and molecules, whose runs had their own cutoff and k-meshes, with no correction. The electrons' responses are plain r²SCAN's. The spectrum is of independent electrons on a finer mesh, with the empty bands raised by HSE06's shift. Tauc's line is fitted where α is 100,000 to 400,000 per cm. The index is at 1550 nm, from that spectrum alone. The index leaves out the defects' absorption, below the Tauc gap or under 0.25 eV in r²SCAN. A nearly gapless cell's index can be a fifth from the others'.", "check_against_measurements": {"summary": "Against measurements on chalcogenide films and glasses, this method's mean error, and its root-mean-square error in a change, were: density 3% low and 4% (32 cases, and 1 with no value); Young's modulus 14% low and 20% (32 cases); index 7% high and 11% (18 cases); dielectric constant κ 4% high and 24% (8 cases, and 2 with no value); Tauc gap 22% low and 29% (27 cases). Over amorphous materials of all sorts, they were 1% high and 2% for 50 bond lengths, and 1% high and 13% for 53 coordination numbers. Between like materials the Tauc gap did no better than predicting no change. There were too few cases to judge dielectric constant κ. No formation energy or thermal conductivity was compared.", "properties": {"density": {"bar": "met", "least_change_taken_as_resolved": "10%"}, "Young's modulus": {"bar": "missed, with an error in a change of 20%, against a bar of 13% and 44% for predicting no change", "least_change_taken_as_resolved": "22%"}, "refractive index": {"bar": "missed, with an error in a change of 11%, against a bar of 3.5% and 22% for predicting no change", "least_change_taken_as_resolved": "13%"}, "mean bond length": {"bar": "missed, with an error in a change of 2.7% among films, against a bar of 2% and 22% for predicting no change", "least_change_taken_as_resolved": "4%"}, "mean coordination number": {"bar": "missed, with an error in a change of 13% (15% among films), against a bar of 10% and 69% for predicting no change", "least_change_taken_as_resolved": "17%"}}, "failed": {"Tauc gap, between like materials": "an error in a change of 29%, against a bar of 9% and 24% for predicting no change"}}, "atoms_in_the_cell": {"Ge": 40, "S": 39, "Sb": 24}, "density_g_per_cm3": 4.389, "youngs_modulus_gpa": 34.788, "mean_coordination": 3.01, "mean_bond_length_angstrom": 2.48, "formation_energy_ev_per_atom": -0.072, "refractive_index": 3.852, "tauc_gap_ev": 0.638, "bulk_modulus_gpa": 26.086, "shear_modulus_gpa": 13.613, "electronic_dielectric_constant": 13.142, "hse06_gap_between_levels_at_gamma_ev": 0.916, "failures": [], "structure_from_the_learned_potential": {"cubic_cell_side_angstrom": 13.873, "positions_angstrom": {"Ge": [[5.639, 0.092, 11.528], [8.22, 12.666, 7.599], [11.641, 8.61, 12.483], [5.702, 4.803, 8.841], [13.635, 13.198, 10.314], [4.081, 8.895, 4.515], [4.217, 2.662, 8.887], [5.952, 2.684, 1.946], [0.719, 13.616, 2.021], [11.116, 1.964, 0.233], [9.591, 2.208, 10.215], [9.403, 7.526, 8.19], [5.946, 5.366, 0.181], [7.7, 0.401, 3.948], [13.292, 12.717, 6.181], [4.285, 6.859, 3.193], [1.227, 5.915, 5.805], [11.099, 6.513, 6.62], [8.821, 12.846, 13.045], [5.728, 7.063, 12.28], [5.25, 3.63, 5.551], [12.243, 8.656, 6.082], [0.777, 8.375, 5.808], [0.821, 1.717, 7.485], [4.75, 10.827, 8.064], [9.705, 8.071, 3.776], [13.535, 1.625, 0.822], [7.135, 8.47, 7.414], [10.546, 6.409, 12.084], [9.555, 11.59, 5.841], [11.849, 10.878, 11.703], [10.696, 7.344, 1.64], [9.973, 1.444, 3.833], [13.695, 10.698, 0.77], [3.742, 11.212, 10.419], [8.732, 6.368, 10.292], [12.38, 4.408, 3.037], [8.318, 9.465, 13.747], [2.398, 0.093, 12.868], [2.179, 5.331, 9.717]], "S": [[11.2, 9.369, 0.745], [2.655, 5.31, 7.485], [2.887, 9.406, 11.325], [12.776, 12.265, 13.14], [7.447, 8.046, 11.19], [7.712, 0.675, 12.133], [0.32, 3.422, 2.01], [11.059, 0.485, 7.004], [5.493, 11.763, 11.723], [6.161, 0.511, 2.289], [3.078, 1.854, 7.102], [3.739, 3.07, 1.76], [6.638, 8.801, 1.404], [11.017, 2.777, 12.053], [2.26, 13.084, 10.791], [4.375, 1.116, 13.032], [13.736, 7.842, 12.468], [2.675, 3.183, 10.415], [11.581, 9.297, 4.051], [13.305, 10.937, 10.016], [7.016, 3.382, 0.101], [9.438, 6.181, 0.17], [11.046, 3.471, 8.9], [7.546, 4.417, 10.209], [6.767, 3.861, 3.69], [0.679, 13.335, 8.084], [5.44, 0.782, 9.419], [12.694, 6.43, 2.003], [0.906, 1.757, 12.823], [13.153, 12.056, 2.656], [9.711, 6.134, 4.85], [1.727, 9.217, 7.635], [10.546, 9.108, 9.259], [6.424, 5.3, 6.768], [7.028, 10.747, 8.498], [9.642, 11.549, 11.375], [7.63, 11.594, 0.521], [2.138, 12.449, 0.617], [10.153, 13.85, 0.635]], "Sb": [[3.417, 4.673, 13.776], [1.721, 9.603, 3.609], [10.31, 13.423, 9.196], [12.789, 4.457, 5.81], [4.479, 9.089, 13.488], [13.036, 5.445, 12.405], [5.674, 10.921, 3.874], [4.59, 12.552, 6.073], [2.693, 7.253, 1.102], [9.787, 12.662, 3.412], [3.01, 4.772, 4.15], [9.602, 2.337, 6.29], [13.319, 2.748, 9.644], [6.93, 0.941, 6.457], [6.806, 6.45, 2.486], [13.425, 5.586, 9.559], [4.088, 8.376, 7.214], [13.704, 1.361, 5.027], [11.513, 10.795, 7.527], [2.345, 0.608, 3.874], [10.009, 3.462, 2.129], [7.927, 9.635, 5.097], [1.917, 11.963, 5.201], [4.373, 6.845, 10.01]]}}, "structure_relaxed_by_dft": {"cubic_cell_side_angstrom": 13.887, "positions_angstrom": {"Ge": [[5.6, 0.116, 11.502], [8.305, 12.649, 7.651], [11.583, 8.602, 12.427], [5.637, 4.825, 8.802], [13.093, 13.367, 10.164], [4.157, 8.903, 4.553], [4.12, 2.694, 8.885], [5.975, 2.68, 1.93], [0.816, 13.526, 1.993], [11.151, 1.935, 0.284], [9.558, 2.373, 10.346], [9.468, 7.413, 8.197], [5.998, 5.375, 0.134], [7.796, 0.463, 3.933], [13.327, 12.579, 6.094], [4.328, 6.887, 3.165], [1.328, 5.993, 5.735], [11.184, 6.487, 6.574], [8.746, 12.902, 13.076], [5.755, 7.091, 12.254], [5.188, 3.638, 5.505], [12.274, 8.677, 6.078], [0.812, 8.446, 5.854], [0.691, 1.692, 7.443], [4.801, 10.854, 8.151], [9.738, 7.947, 3.736], [13.558, 1.492, 0.823], [7.202, 8.529, 7.469], [10.528, 6.357, 12.048], [9.663, 11.532, 5.93], [11.738, 10.938, 11.821], [10.677, 7.221, 1.569], [10.072, 1.429, 3.901], [13.617, 10.656, 0.78], [3.735, 11.285, 10.481], [8.697, 6.304, 10.269], [12.501, 4.411, 2.984], [8.262, 9.509, 13.781], [2.408, 0.014, 12.774], [2.154, 5.431, 9.683]], "S": [[11.099, 9.276, 0.725], [2.68, 5.363, 7.465], [2.814, 9.51, 11.462], [12.393, 12.24, 13.471], [7.47, 8.044, 11.11], [7.694, 0.68, 12.026], [0.382, 3.325, 2.013], [11.231, 0.702, 7.158], [5.541, 11.788, 11.715], [6.164, 0.501, 2.346], [2.962, 1.848, 7.105], [3.765, 3.045, 1.685], [6.701, 8.844, 1.52], [11.209, 2.716, 12.11], [2.351, 13.113, 10.677], [4.353, 1.099, 13.05], [13.704, 7.872, 12.411], [2.569, 3.238, 10.404], [11.683, 9.11, 3.964], [13.279, 11.067, 10.242], [7.044, 3.364, 0.071], [9.395, 6.084, 0.094], [11.051, 3.677, 9.03], [7.44, 4.416, 10.221], [6.757, 3.866, 3.679], [0.456, 13.346, 8.121], [5.449, 0.882, 9.399], [12.739, 6.332, 1.751], [0.858, 1.635, 12.79], [13.292, 11.98, 2.751], [9.706, 6.037, 4.891], [1.788, 9.203, 7.718], [10.563, 9.018, 9.313], [6.449, 5.245, 6.758], [7.104, 10.764, 8.61], [9.59, 11.636, 11.385], [7.571, 11.63, 0.547], [2.124, 12.353, 0.5], [9.812, 0.2, 0.751]], "Sb": [[3.447, 4.669, 13.706], [1.807, 9.692, 3.661], [10.344, 13.652, 9.292], [12.961, 4.529, 5.751], [4.47, 9.124, 13.463], [13.058, 5.459, 12.373], [5.779, 10.905, 3.874], [4.769, 12.543, 6.106], [2.728, 7.223, 1.046], [9.848, 12.599, 3.522], [2.994, 4.773, 4.031], [9.64, 2.396, 6.338], [13.354, 2.861, 9.618], [7.06, 0.921, 6.471], [6.861, 6.455, 2.441], [13.408, 5.689, 9.501], [4.175, 8.388, 7.234], [13.573, 1.231, 4.983], [11.573, 10.716, 7.64], [2.325, 0.659, 3.883], [10.121, 3.459, 2.207], [8.013, 9.611, 5.124], [2.07, 12.038, 5.271], [4.362, 6.871, 10.008]]}}, "run_times": ["melt and quench on a learned NEP in LAMMPS, and an anneal on PET-MAD-S 1.6, 6 runs (97 to 103 atoms): 1,040 to 1,227 s each on 4 vCPUs (AMD EPYC).", "r²SCAN+rVV10 relaxation in VASP, 6 runs (97 to 103 atoms): 541 to 1,371 s each on 16 vCPUs (AMD EPYC, Intel Xeon).", "r²SCAN response to a field in VASP, 4 runs (97 to 103 atoms): 2,335 to 5,264 s each on 16 vCPUs (AMD EPYC).", "r²SCAN+rVV10 force constants in VASP, with no result: 303 s on 16 vCPUs (AMD EPYC).", "r²SCAN+rVV10 elastic constants in VASP, 6 runs (97 to 103 atoms): 685 to 1,487 s each on 16 vCPUs (AMD EPYC, Intel Xeon).", "HSE06 levels in VASP, 4 runs (97 to 103 atoms): 114 to 211 s each on 16 vCPUs (AMD EPYC).", "r²SCAN optical spectrum in VASP, 4 runs (97 to 103 atoms): 364 to 1,165 s each on 16 vCPUs (AMD EPYC, Intel Xeon).", "r²SCAN+rVV10 force constants in VASP, 2 runs (103 atoms): 606 to 1,008 s each on 16 vCPUs (AMD EPYC)."]}